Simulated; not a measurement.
{"formula": "AgInTe2", "space_group": "I-42d", "property": "the electronic and static permittivities, Born charges and optical vibrations at Γ", "method": {"name": "the dielectric response, starting from the crystal as relaxed in PBE0", "program": "our DFT code", "as_run": ["Our DFT code calculated the response to a field and the vibrations at Γ by perturbation theory in PBE0, for the relaxed crystal. The force constants come from a coarser k-mesh than usual, and are corrected by the change that r²SCAN shows between the two."], "in_general": "Perturbation theory gives the electronic permittivity and, except in most magnets, the Born charges. Where it can't take the ground state's functional, another stands in. Harmonic vibrations give the ions' part. Against measurements, r²SCAN's electronic permittivity was typically 5% off (HSE06's 2%), at worst 31% high or 66% low, and the top frequency 3%. Across 120 crystals, r²SCAN's static permittivity was typically 4% off below 20, and 21% above. Our DFT code gives the electrons' response and force constants. A repeat uses VASP. Our own scripts take slopes where runs give only forces or Berry phases, impose symmetry and sum rules, find the modes, and apply Gonze and Lee's formulas."}, "notes": ["Our DFT code calculated the response to a field and the vibrations at Γ by perturbation theory in PBE0, for the relaxed crystal. The force constants come from a coarser k-mesh than usual, and are corrected by the change that r²SCAN shows between the two."], "caution": "Some of these results are doubtful; see the notes after them.", "structure": {"cell": {"a": 6.526, "c": 12.818}, "sites": [["Ag", "4a", 0, 0, 0], ["In", "4b", 0, 0, 0.5], ["Te", "8d", 0.2502, 0.25, 0.125]], "relaxed_in": "PBE0", "starting_structure": "a measured one from the Crystallography Open Database"}, "values": {"electronic_permittivity": null, "static_permittivity": null, "refractive_index": null, "birefringence": null, "lowest_optical_vibration_at_Γ_in_cm⁻¹": null, "highest_vibration_at_Γ_without_the_longitudinal_shift_in_cm⁻¹": null, "highest_vibration_at_Γ_with_the_longitudinal_shift_in_cm⁻¹": null}, "notes_on_the_results": {"notes": ["This tool's values are printed only as calculated, and are too unsure to count as results. The response to a field didn't converge with the k-points of our usual mesh, nor with those of a finer one.", "Electronic permittivity ε∞, with the ions held: 7.95 in the plane of a and b and 8.05 along c, with a mean of 7.98. Well below the gap and above the vibrations, the mean gives a refractive index of 2.825, and the birefringence is 0.018, with the higher index for a field along c.", "Born charges in e, as means over directions: Ag +1.20, In +2.79, Te −1.99 (principal values −2.63, −1.79 and −1.56).", "Static permittivity, with the ions free and the cell held: 10.2 in the plane of a and b and 10.9 along c, with a mean of 10.4. Of the 2.47 that the ions add to the mean, 0.94 comes from the vibration at 165 cm⁻¹ (kinetic energy 60% In and 40% Te), 0.44 from that at 166 cm⁻¹ (58% Te and 42% In) and 0.43 from that at 124 cm⁻¹ (58% Te and 37% Ag). The lowest vibration that adds 0.1 or more is at 100 cm⁻¹ (67% Ag, 17% In and 16% Te), and adds 0.20. The polar vibrations' mean frequency, weighted by what each adds and taken over inverse squares, is 141 cm⁻¹. That leaves out those under 100 cm⁻¹, which together add only 0.07.", "Optical vibrations at Γ, without the longitudinal shift, in cm⁻¹: 33* (×2), 47*, 53, 56* (×2), 100* (×2), 114, 114, 122, 124*, 126* (×2), 136, 165* (×2), 166*, 167* (×2), 167. Those marked * are infrared-active. The lowest one's kinetic energy is 54% Ag and 37% Te, and the highest one's 55% In and 45% Te. With the field that a long polar wave brings, the highest frequency in any direction is 182 cm⁻¹, and that vibration's kinetic energy is 52% Te and 48% In."], "on_the_method": {"caveats": ["This tool's values are printed only as calculated, and are too unsure to count as results."]}}, "run_times": {"this_calculation": ["Our DFT code, PBE0 DFPT Γ-point phonons with their ground state (8 atoms, 16 k-points): 11 min on 16 vCPUs (Intel Xeon).", "Our DFT code, r²SCAN DFPT Γ-point phonons with their ground state (8 atoms, 16 k-points): 88 s on 4 vCPUs (AMD EPYC).", "Our DFT code, r²SCAN DFPT Γ-point phonons with their ground state (8 atoms, 147 k-points): 2.1 min on 16 vCPUs (AMD EPYC).", "Our DFT code, PBE0 single point (8 atoms, 32 k-points): 46 s on 16 vCPUs (AMD EPYC).", "Our DFT code, PBE0 DFPT permittivity and Born charges with their ground state, 2 runs (8 atoms): 5.9 min (32 k-points) and 8.1 h (147 k-points) on 32 vCPUs (AMD EPYC).", "Together these used 265 vCPU-hours."]}}